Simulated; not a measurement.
{"formula": "Ti4AlSi7", "space_group": "I-4m2", "property": "electric field gradients and quadrupole couplings", "method": {"name": "r²SCAN", "program": "dft", "known_error": "In our tests on 74 crystals, 83 quadrupole couplings of various elements lay typically 10% from the measured ones, and within 25% four times in five, though small ones can be far off."}, "notes": ["The gradients are for atoms at rest. Vzz is the tensor's principal value of largest size. A coupling is the size of eQVzz/h, for the isotope's tabulated quadrupole moment Q (Stone, IAEA, INDC(NDS)-0833, 2021). A site's number counts its element's sites in the structure's order."], "structure": {"cell": {"a": 3.569, "c": 27.042}, "sites": [["Ti", "4e", 0, 0, 0.1768], ["Ti", "4f", 0, 0.5, 0.0762], ["Al", "2a", 0, 0, 0], ["Si", "2b", 0, 0, 0.5], ["Si", "2c", 0, 0.5, 0.25], ["Si", "2d", 0, 0.5, 0.75], ["Si", "4e", 0, 0, 0.3471], ["Si", "4f", 0, 0.5, 0.5933]], "relaxed_in": "r²SCAN", "starting_structure": "a calculated one, made by putting other elements into a structure from the Materials Project or the Crystallography Open Database and relaxing it with the learned potential PET-OMat"}, "values": {"sites": {"Ti1": {"Vzz_1e21_V_per_m2": -1.41, "asymmetry": 0.18, "isotope": "49Ti", "quadrupole_coupling_size_MHz": 8.42, "highest_NQR_line_MHz": 1.8}, "Ti2": {"Vzz_1e21_V_per_m2": -1.11, "asymmetry": 0.75, "isotope": "49Ti", "quadrupole_coupling_size_MHz": 6.65, "highest_NQR_line_MHz": 1.34}, "Al": {"Vzz_1e21_V_per_m2": -0.59, "asymmetry": 0.0, "Vzz_axis": "along c", "isotope": "27Al", "quadrupole_coupling_size_MHz": 2.09, "highest_NQR_line_MHz": 0.626}, "Si1": {"Vzz_1e21_V_per_m2": 0.9, "asymmetry": 0.0}, "Si2": {"Vzz_1e21_V_per_m2": -2.48, "asymmetry": 0.0}, "Si3": {"Vzz_1e21_V_per_m2": -2.41, "asymmetry": 0.0}, "Si4": {"Vzz_1e21_V_per_m2": 3.58, "asymmetry": 0.52}, "Si5": {"Vzz_1e21_V_per_m2": 4.56, "asymmetry": 0.34}}}, "ground_state": {"method": "r²SCAN", "program": "dft", "energy_above_hull_meV_per_atom": 0, "magnetic_order": "none"}, "notes_on_the_results": {"notes": ["By Löwdin's projections, Al's p orbital along the axis of Vzz holds 0.84 electrons, and the two across it 0.69 each on average. These counts move charge from anions to cations, so they compare only between sites with like neighbours, and to about 0.03 electron. In our tests an imbalance of under 0.2 electron followed the gradient poorly.", "At Ti1, Ti2, Si1, Si2, Si3, Si4 and Si5, a coarser mesh of k-points may change the gradient by up to a quarter, or by 0.04 × 10²¹ V/m² where it is small."]}, "run_times": {"this_property": ["r²SCAN single point with electric field gradients (12 atoms, 1,323 k-points): 12 s on 16 vCPUs (AMD EPYC).", "r²SCAN single point with electric field gradients (12 atoms, 512 k-points): 21 s on 4 vCPUs (AMD EPYC).", "r²SCAN single point (12 atoms, 512 k-points): 35 s on 4 vCPUs (Intel Xeon).", "Together these used 6.9 vCPU-minutes."]}}